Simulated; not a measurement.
{"formula": "CeO2", "space_group": "Fm-3m", "property": "point defect", "of": {"defect": "C on O's site"}, "method": {"name": "r²SCAN supercell at one k-point, searched from several starting structures in PBEsol, corrected for its size, and set against HSE06's band edges, with the energies of the states that are stable or nearly so from a larger supercell of 117 atoms", "program": "VASP 6.6.1, with our DFT code for the band edges and the permittivity, and pydefect 0.10.1 for the correction", "known_error": "Twenty-four acceptors' levels were 0.26 eV from measured ones on average, and mostly too deep; formation energies were 0.5 eV off for Schottky and Frenkel pairs, nearly all in halides, and a like calculation of neutral oxygen vacancies was 0.8 eV off; those tests had no larger supercell, with which 21 acceptors' error fell from 0.22 to 0.16 eV."}, "notes": ["Charges from 0 to −2 were calculated, in a supercell of 60 atoms whose images lie 10.2 Å apart. There, at one mean-value k-point, away from Γ, VASP relaxed seven defect structures with PBEsol, and then, with r²SCAN, the best at each charge that the defect held. A relaxation stops, often at its first step in the second functional, once it is predicted to gain under 4 meV more in the first or 8 meV in the second, and that gain is counted. One that runs out of steps may have up to 50 meV left. The size correction (after Kumagai and Oba) uses a static permittivity of 29.", "O₂ is taken as no richer than at 1000 K and 1 bar, and all else is at 0 K.", "The remaining notes are on the crystal's structure and ground state.", "The gap in r²SCAN is typically 20 to 30% too narrow, by our tests."], "caution": "Some of these results are doubtful; see the notes after them.", "structure": {"cell": {"a": 5.438}, "sites": [["Ce", "4a", 0, 0, 0], ["O", "8c", 0.25, 0.25, 0.25]], "relaxed_in": "r²SCAN", "starting_structure": "a measured one from the Crystallography Open Database"}, "values": {"host_band_gap_eV": 3.51, "stable_charges": [0, -1, -2], "further_charges_may_be_stable": true, "transition_levels": [{"charges": "0/-1", "above_valence_band_eV": 2.33, "below_conduction_band_eV": 1.19}, {"charges": "-1/-2", "above_valence_band_eV": 2.52, "below_conduction_band_eV": 0.99}], "formation_energy_with_fermi_level_at_valence_band_top_eV": {"0": 5.38, "-1": 7.71, "-2": 10.23}, "formation_energy_with_fermi_level_in_mid_gap_eV": 5.38, "growth_for_these_energies": {"favours_the_defect": "most", "chemical_potentials_from_elements_at_0_K_eV": {"C": 0.0, "O": -3.25}, "in_equilibrium_with": ["elemental C", "solid Ce₁₁O₂₀ from the Materials Project"]}, "unpaired_electrons": {"0": 2, "-1": 1, "-2": 0}, "capture_of_a_carrier": {"charge_before": -1, "captures": "hole", "zero_phonon_line_eV": 2.33, "relaxation_energy_eV": 0.52, "mean_phonon_energy_meV": 45, "huang_rhys_factor": 11.5, "classical_barrier_to_nonradiative_capture_eV": 1.56, "emission_peak_if_radiative_eV": 1.81, "emission_width_at_300_K_eV": 0.43}}, "ground_state": {"method": "r²SCAN", "program": "our DFT code", "energy_above_hull_meV_per_atom": 0, "magnetic_order": "none"}, "notes_on_the_results": {"notes": ["Aligned by the mean electrostatic potential, HSE06's valence-band top lies 0.56 eV below r²SCAN's, and its conduction-band bottom 0.79 eV above r²SCAN's, whose gap is 2.16 eV with the supercell's settings. Unless it is said below, a deep level stays put while those edges move, so its depth changes by that edge's shift.", "With r²SCAN, VASP also relaxed the states that are stable or nearly so in a larger supercell, of 117 atoms whose images lie 12.8 Å apart, and corrected them likewise. That changed their energies by 0.00 eV at 0, 0.00 eV at −1 and +0.01 eV at −2. The results include those changes, while the structures, the relaxation that follows a capture and any other state's energy are the first cell's. Counting from the valence-band top, the first cell alone gave (0/−1) at 2.32 eV; (−1/−2) at 2.51 eV.", "At a charge of −2, it has 4 Ce at 2.33 Å and 6 O at 2.78 Å, where O had 4 Ce at 2.35 Å and 6 O at 2.72 Å. At a charge of −1, with one unpaired electron and 56% of the atoms' spin on one C, it has 4 Ce at 2.37 to 2.39 Å and 6 O at 2.72 to 2.79 Å, where O had 4 Ce at 2.35 Å and 6 O at 2.72 Å. At a charge of 0, with two unpaired electrons and 55% of the atoms' spin on one C, it has 4 Ce at 2.44 Å and 6 O at 2.67 to 2.76 Å, where O had 4 Ce at 2.35 Å and 6 O at 2.72 Å.", "At a charge of −1 the defect can capture a hole from the valence-band top, which frees 2.33 eV. The atoms then move, by 1.9 amu^½ Å in mass-weighted distance, and give 0.52 eV to phonons, so the emission peaks at 1.81 eV. Of that relaxation, 0.20 eV is the correction for the cell's size, mostly for the ions' polarisation beyond it. The motion and its forces are only those within the cell. By the forces that set off that motion, the phonons' mean energy is 45 meV, and so the Huang–Rhys factor is 11. That makes the band 0.36 eV wide at half its height in the cold, and 0.43 eV at 300 K. The two states' parabolas cross 1.6 eV up, which is the classical barrier to capture without light. Any error in HSE06's gap passes into these energies. Stiff modes rule the phonons' mean energy, so the Huang–Rhys factor is a lower bound. In our tests in GaN, this method's emission peaks were 0.15 to 0.9 eV too low.", "Much of the conduction-band bottom lies on Ce, whose 4f levels r²SCAN misplaces, so the defect's levels are less sure than usual. No run was made at a positive charge, since the search stops where PBEsol shows no level of the defect's own for more holes, so such a state isn't ruled out.", "The charge −1 is stable by only 0.10 eV, which is within this method's error, so it may not be stable at all. Each charge's spin was chosen in PBEsol, at a k-point that splits degenerate levels, so a higher one may be the true one. Only the nearest neighbours are listed, so longer bonds may be left out. HSE06 often makes so wide a gap too narrow, by a few tenths of an eV or, in the widest, by over 2 eV, so levels may lie further from one edge or both than is given, and one just inside the true gap may be missed. The edges' error also passes into the formation energies of charged states, and of those with a shallow or localised carrier."]}, "run_times": {"this_property": ["Our DFT code, r²SCAN single point (3 atoms, 6×6×6 k-mesh): 2 s on 4 vCPUs (AMD EPYC).", "Our DFT code, HSE06 single point with band energies (3 atoms, 6×6×6 k-mesh, bands at 4 k-points): 15 s on 16 vCPUs (AMD EPYC).", "Our DFT code, r²SCAN single point with band energies (3 atoms, 432 k-points, bands at 4 k-points): 3 s on 4 vCPUs (AMD EPYC).", "Our DFT code, r²SCAN DFPT Γ-point phonons, permittivity and Born charges with their ground state (3 atoms, 7×7×7 k-mesh, 8×8×8 k-mesh for the field's response in a reduced basis, 12×12×12 k-mesh for the sum of the electric susceptibility): 41 s on 4 vCPUs (AMD EPYC).", "pydefect, finite-size charge corrections, 16 runs: 2 to 3 s each on 4 vCPUs, summing to 37 s.", "Its runs, timed or not, include those on the perfect crystal, and any on an element, but not those behind its hull of competing phases."]}}